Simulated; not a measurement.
{"formula": "Ce3Ag4Sn4", "space_group": "Immm", "property": "electric field gradients and quadrupole couplings", "method": {"name": "r²SCAN", "program": "dft", "known_error": "In our tests on 74 crystals, none a known magnet or with a U, 83 quadrupole couplings lay typically 10% from the measured ones, but small ones can be far off, and in four salts with nearly degenerate d orbitals Fe's Mössbauer splittings were mostly 1.6 to 3 times too large."}, "notes": ["The gradients are for atoms at rest. Vzz is the tensor's principal value of largest size. A site's number counts its element's sites in the structure's order.", "Spin–orbit coupling is left out, which can move the gradients at and beside Ce and Sn. In our tests it moved some heavy elements' by next to nothing, and Bi's in Bi₂Se₃ by over half.", "The gradients are those of the magnetic state, whose order, uneven filling of the orbitals or slight distortion can give a site a gradient or an asymmetry that the structure's symmetry forbids. Where it makes a site's atoms differ, the largest is given.", "The remaining notes are on the crystal's structure and ground state.", "r²SCAN leaves the 4f electron of trivalent Ce at the Fermi level, which can make an insulator a metal. A partly filled 4f shell has several states in r²SCAN, and a calculation can end in one that is up to 0.1 eV per atom above the lowest.", "r²SCAN can give a metal moments that are too large, or that the real one lacks, and can choose the wrong order."], "caution": "Some of these results are doubtful; see the notes after them.", "values": {"sites": {"Ce1": {"Vzz_1e21_V_per_m2": null}, "Ce2": {"Vzz_1e21_V_per_m2": null}, "Ag": {"Vzz_1e21_V_per_m2": -2.99, "asymmetry": 0.53, "Vzz_axis": "at 45° to its shortest bond (to Sn)"}, "Sn1": {"Vzz_1e21_V_per_m2": 11.5, "asymmetry": 0.86}, "Sn2": {"Vzz_1e21_V_per_m2": 11.5, "asymmetry": 0.87}}}, "structure": {"cell": {"a": 4.717, "b": 7.391, "c": 15.652}, "sites": [["Ce", "2a", 0, 0, 0], ["Ce", "4j", 0.5, 0, 0.3689], ["Ag", "8l", 0, 0.3073, 0.3311], ["Sn", "4h", 0, 0.193, 0.5], ["Sn", "4i", 0, 0, 0.2161]], "relaxed_in": "r²SCAN", "starting_structure": "a calculated one from the Materials Project"}, "ground_state": {"method": "r²SCAN", "program": "dft", "energy_above_hull_meV_per_atom": 0, "magnetic_order": "antiferromagnetic"}, "notes_on_the_results": {"notes": ["In 10²¹ V/m², Vzz comes out as −5.2 (asymmetry 0.82) at Ce1 and +4.91 (asymmetry 0.25) at Ce2. That isn't given as a value, since the f shell may be partly filled, and this calculation can't be relied on for which of its orbitals are filled.", "At Sn1 and Sn2, a coarser mesh of k-points may change the gradient by up to a quarter, or by 0.04 × 10²¹ V/m² where it is small.", "Where the asymmetry is near 1, Vzz's sign and axis say little."]}, "run_times": {"this_property": ["r²SCAN single point with electric field gradients (22 atoms, 405 k-points, spin-polarised): 11 min on 16 vCPUs (AMD EPYC).", "r²SCAN single point with electric field gradients, 2 runs (22 atoms, 192 k-points, spin-polarised): 25 to 30 min each on 32 vCPUs (AMD EPYC).", "r²SCAN single point with electric field gradients, with its SCF unconverged, 4 runs (22 atoms, 192 k-points, spin-polarised): 8.3 to 18 min each on 16 vCPUs (AMD EPYC), summing to 53 min.", "r²SCAN single point, with its SCF unconverged (22 atoms, 192 k-points, spin-polarised): 10 min on 16 vCPUs (AMD EPYC).", "r²SCAN single point (22 atoms, 192 k-points, spin-polarised): 15 min on 32 vCPUs (AMD EPYC).", "Together these used 57 vCPU-hours."]}}